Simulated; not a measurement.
{"formula": "PbCl6F2", "space_group": "P-1", "property": "spin–orbit splittings at the band edges", "method": {"name": "r²SCAN with spin–orbit coupling", "program": "dft", "known_error": "In our tests on 11 semiconductors with no atom heavier than tellurium, r²SCAN's split-off energies were typically 5% under the measured ones (in Carrier and Wei, arXiv:cond-mat/0403409), while its gaps are usually too narrow, and its spin splittings have had only one test against measurement (Sakano et al., arXiv:1205.3005)."}, "notes": ["The bands, and so the gap, were made self-consistent with spin–orbit coupling, with no atom moved.", "The crystal has an inversion, which with time reversal keeps every level twofold, so no band's spins are split.", "Coordinates of k are in the reciprocal axes of the conventional cell."], "caution": "The crystal's structure or ground state is in some doubt; see the notes after the results.", "values": {"r²SCAN_gap_without_the_coupling_eV": 0.98, "r²SCAN_gap_with_the_coupling_eV": 1.01, "valence_top_at": "zone-boundary point k = (0, 0.5, −0.5)", "conduction_bottom_at": "Γ", "valence_spin_splitting_meV": 0, "valence_spin_splitting_coefficient_α_eV_Å": 0, "conduction_spin_splitting_meV": 0, "conduction_spin_splitting_coefficient_α_eV_Å": 0}, "structure": {"cell": {"a": 3.688, "b": 4.685, "c": 13.684, "alpha": 94, "beta": 91.03, "gamma": 113.02}, "sites": [["Pb", "1a", 0, 0, 0], ["Cl", "2i", 0.0709, 0.1207, 0.1712], ["Cl", "2i", 0.5015, 1.2153, 0.4053], ["Cl", "2i", -0.1259, 0.6079, 0.3536], ["F", "2i", 0.3556, 0.7085, 0.015]], "relaxed_in": "r²SCAN+rVV10", "starting_structure": "a calculated one from the Alexandria database"}, "ground_state": {"method": "r²SCAN+rVV10", "program": "dft", "energy_above_hull_meV_per_atom": 95, "magnetic_order": "none"}, "notes_on_the_results": {"notes": ["Without the coupling, neither edge is a threefold level that lies clear of the other bands, so no split-off energy is given.", "The remaining notes are on the crystal's structure and ground state.", "The crystal's relaxation moved far from the starting structure.", "At its size, the gap in r²SCAN+rVV10 is typically 20 to 40% too narrow, by our tests, and can be under half the real one."]}, "run_times": {"this_property": ["r²SCAN single point (9 atoms, 48 k-points): 11 s on 4 vCPUs (Intel Xeon).", "r²SCAN single point (9 atoms, 200 k-points): 9 s on 16 vCPUs (Intel Xeon).", "r²SCAN single point with band energies, 2 runs (9 atoms, 140 k-points): 7 s (bands at 44 k-points) and 12 s (bands at 327 k-points) on 16 vCPUs (Intel Xeon).", "r²SCAN single point with band energies (9 atoms, 140 k-points, bands at 15 k-points): 28 s on 4 vCPUs (Intel Xeon).", "r²SCAN+SOC single point with band energies (9 atoms, 70 k-points, with a search for the band edges over many further k-points): 14 s on 16 vCPUs (Intel Xeon).", "Together these used 14 vCPU-minutes."]}}